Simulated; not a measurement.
{"formula": "YBiO3", "space_group": "R3c", "property": "point defect", "of": {"defect": "interstitial H"}, "method": {"name": "HSE06 supercell at one k-point, with the atoms held where r²SCAN left them after a search in PBEsol, and corrected for its size", "program": "VASP 6.6.1, with our DFT code for the band gap and the permittivities, and pydefect 0.10.1 for the correction", "known_error": "Hydrogen's levels were 0.09 eV from measured ones on average in eight semiconductors, though in wide gaps it came out deep where a shallow state is also seen."}, "notes": ["Charges from +1 to −3 were calculated, in a supercell of 60 atoms whose images lie 10.5 Å apart. There, at one mean-value k-point, away from Γ, VASP relaxed 16 defect structures with PBEsol, and then, with r²SCAN, the best at each charge that the defect held. A relaxation stops, often at its first step in the second functional, once it is predicted to gain under 4 meV more in the first or 8 meV in the second, and that gain is counted. One that runs out of steps may have up to 50 meV left. The size correction (after Kumagai and Oba) uses a static permittivity of 21 to 26 by axis.", "The study in r²SCAN has these doubts. A charge more negative than −1 would be unusual for this defect, and isn't counted. Its last electrons may be trapped on the host's atoms beside it. Whether a charge more negative than −1 is stable isn't known, since that turns on an energy that this method can't give. The hybrid ran only on its structures, so a level beside a charge of −3 isn't settled here either.", "Only its likeliest places were calculated, so a lower one may have been missed. Only the nearest neighbours are listed, so longer bonds may be left out.", "In such a compound of Bi, HSE06's gap may be too wide as well as too narrow, and the levels' depths err with it.", "The remaining notes are on the crystal's structure and ground state.", "With spin–orbit coupling a gap in r²SCAN is usually too narrow, so it needn't be nearer the real one than the gap without."], "caution": "Some of these results are doubtful; see the notes after them.", "structure": {"cell": {"a": 6.055, "c": 15.025}, "sites": [["Y", "6a", 0, 0, 0], ["Bi", "6a", 0, 0, 0.2119], ["O", "18b", 0.0464, 0.2907, 0.1118]], "relaxed_in": "r²SCAN", "starting_structure": "a calculated one from the Materials Project"}, "values": {"host_band_gap_eV": 4.3, "stable_charges": [1, -1], "further_charges_may_be_stable": true, "transition_levels": [{"charges": "+1/-1", "above_valence_band_eV": 3.07, "below_conduction_band_eV": 1.23}]}, "ground_state": {"method": "r²SCAN", "program": "our DFT code", "energy_above_hull_meV_per_atom": 65, "magnetic_order": "none"}, "notes_on_the_results": {"notes": ["VASP then ran HSE06 on six of the defect's structures and on the perfect cell, with the atoms held. Those are the states that were stable in r²SCAN or might become so, and the hybrid hasn't tested any other charge. The valence-band top is the perfect cell's highest level, moved by r²SCAN's step from its k-point to the true top, and the gap of 4.3 eV is HSE06's by our DFT code. These values leave out spin–orbit coupling, which narrows the ground state's gap by 0.46 eV.", "As the Fermi level rises through the gap, the defect's charge seems to go from +1 to −1, then −3. (+1/−1) lies 3.07 eV above the valence-band top and 1.23 eV below the conduction-band bottom. It takes more than one electron at once (negative U), and there the charge 0 lies 0.44 eV higher. (−1/−3) isn't settled, and came out 3.55 eV above the valence-band top and 0.75 eV below the conduction-band bottom. It takes more than one electron at once, but there the charge −2 lies 0.09 eV higher, so near that a negative U isn't shown.", "Counting from the valence-band top, the study from r²SCAN's energies, in the same gap, has (+1/−1) at 2.95 eV; (−1/−3) at 3.63 eV. Not all of that study's levels are settled.", "At a charge of +1, it has 1 O at 0.99 Å. At a charge of −1, it has 1 Bi at 1.83 Å and 1 Y at 2.11 Å. At a charge of −3, it has 1 Bi at 1.80 Å, 1 O at 2.02 Å and 2 Y at 2.43 to 2.46 Å, and one O atom has moved 1.1 Å away from it.", "The remaining notes are on the crystal's structure and ground state.", "Another structure of this formula, one built by analogy in space group C2/c, lies 14 meV per atom below the crystal.", "Without spin–orbit coupling, a wide gap in r²SCAN of an oxide of Bi is typically within about 10% of the measured edge of absorption."]}, "run_times": {"this_property": ["Our DFT code, r²SCAN single point (10 atoms, 4×4×4 k-mesh): 9 s on 4 vCPUs (Intel Xeon Platinum 8488C).", "Our DFT code, HSE06 single point with band energies (10 atoms, 3×3×3 k-mesh, bands at 4 k-points): 24 s on 16 vCPUs (AMD EPYC).", "Our DFT code, r²SCAN single point with band energies (10 atoms, 5×5×5 k-mesh, bands at 4 k-points): 8 s on 4 vCPUs (AMD EPYC).", "Our DFT code, r²SCAN DFPT Γ-point phonons, permittivity and Born charges with their ground state (10 atoms, 4×4×4 k-mesh, further k-points of its own for the field's response): 20 s on 16 vCPUs (AMD EPYC).", "pydefect, finite-size charge corrections, 31 runs: 2 to 4 s each on 4 vCPUs (AMD EPYC), summing to 86 s.", "Its runs, timed or not, include those on the perfect crystal, and the semilocal search for the defect's structures."]}}